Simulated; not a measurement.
{"formula": "Ba2CdAs2", "space_group": "Cmc2_1", "property": "dielectric response", "method": {"name": "r²SCAN perturbation theory for the field, and r²SCAN+rVV10 finite displacements for the vibrations, at 0 K", "program": "dft", "known_error": "In our tests against measurements, in r²SCAN, electronic permittivities of main-group and closed-shell compounds were typically 4% too high (65 crystals), and static ones under 20 were 4% off (85, mostly measured at room temperature)."}, "notes": ["In our tests on crystals that have gaps under 1.5 eV and no Pb or Bi, the electronic permittivity was up to 40% off.", "The indices and the reflectance, at normal incidence, hold well below the gap and above the vibrations, and the polarisability is by Clausius and Mossotti's relation. A single permittivity is a mean over directions, and the single index and the reflectance follow from the mean electronic permittivity. The principal indices are listed lowest first, and the birefringence is their spread.", "Tensors have x along a and y in the plane of a and b, and a Born tensor is that of the atom at its site's listed position, with a row for each direction of the field. An element's sites are numbered in the structure's order.", "The listed frequencies are harmonic, at Γ and transverse, with each degenerate set given once. Stability away from Γ wasn't calculated.", "The static permittivity is for a cell that keeps its shape, so it leaves out any part from a piezoelectric strain."], "caution": "Some of these results are doubtful; see the notes after them.", "values": {"static_permittivity": 17.1, "electronic_permittivity": 9.44, "ionic_permittivity": 7.63, "refractive_index": 3.07, "principal_refractive_indices": [3.047, 3.062, 3.106], "birefringence": 0.06, "reflectance_below_the_gap": 0.259, "electronic_polarisability_Å3_per_formula_unit": 28.4, "static_permittivity_tensor": [[16.2, 0, 0], [0, 18.0, 0], [0, 0, 17.0]], "electronic_permittivity_tensor": [[9.65, 0, 0], [0, 9.28, 0], [0, 0, 9.38]], "born_charges_e": [{"site": "Ba1", "mean": 2.17, "tensor": [[2.36, 0, 0], [0, 1.42, 0.04], [0, -0.15, 2.72]]}, {"site": "Ba2", "mean": 2.52, "tensor": [[2.28, 0, 0], [0, 3.35, -0.77], [0, -0.7, 1.93]]}, {"site": "Cd", "mean": 1.9, "tensor": [[2.14, 0, 0], [0, 1.68, -0.1], [0, 0.3, 1.89]]}, {"site": "As1", "mean": -3.26, "tensor": [[-3.52, 0, 0], [0, -3.29, -0.18], [0, -0.02, -2.99]]}, {"site": "As2", "mean": -3.33, "tensor": [[-3.26, 0, 0], [0, -3.17, 0.57], [0, 0.03, -3.55]]}], "infrared_active_frequencies_cm-1": [58, 59, 66, 67, 71, 80, 84, 93, 94, 106, 109, 122, 130, 131, 134, 135, 143, 151, 151, 155, 163, 165], "permittivity_that_each_adds": [0.14, 0.07, 0.03, 0.19, 0.0, 0.08, 0.02, 0.01, 0.11, 1.32, 0.17, 0.0, 1.4, 0.2, 1.05, 1.68, 0.16, 0.06, 0.13, 0.09, 0.73, 0.01], "other_optical_frequencies_cm-1": [59, 76, 90, 122, 163], "highest_polar_longitudinal_frequency_cm-1": 191}, "structure": {"cell": {"a": 4.596, "b": 17.388, "c": 8.071}, "sites": [["Ba", "4a", 0, 0.0388, 0], ["Ba", "4a", 0, 0.204, 0.335], ["Cd", "4a", 0, 0.406, 0.1481], ["As", "4a", 0, 0.1715, 0.7277], ["As", "4a", 0, 0.4403, 0.8001]], "relaxed_in": "r²SCAN+rVV10", "starting_structure": "a measured one from the Crystallography Open Database"}, "ground_state": {"method": "r²SCAN+rVV10", "program": "dft", "energy_above_hull_meV_per_atom": 0, "magnetic_order": "none"}, "notes_on_the_results": {"notes": ["The least direct gap is only 0.78 eV in r²SCAN+rVV10, whose gaps are usually too narrow, so the electronic permittivity and the figures that grow with it may be too large. In our tests r²SCAN's ε∞ was 7% above measurement in GaAs, but 29% in Cu₂O, whose band edge has d states.", "Of the 7.63 that the ions add to the mean permittivity, 1.68 comes from the vibration at 135 cm⁻¹ (kinetic energy 75% As and 19% Ba), 1.40 from that at 130 cm⁻¹ (70% As and 30% Ba) and 1.32 from that at 106 cm⁻¹ (77% Ba and 19% As). The lowest vibration that adds 0.1 or more is at 58 cm⁻¹ (45% Cd, 40% Ba and 14% As), and adds 0.14. The polar vibrations' mean frequency, weighted by what each adds and taken over inverse squares, is 117 cm⁻¹.", "The lowest optical vibration's kinetic energy is 45% Cd, 40% Ba and 14% As, and the highest one's 72% As, 15% Cd and 13% Ba.", "The remaining notes are on the crystal's structure and ground state.", "Learned potentials relaxed some other structures of this formula and put them higher, and DFT didn't calculate them, so one may still be lower.", "At its size, the gap in r²SCAN+rVV10 is typically 20 to 40% too narrow, by our tests, and can be under half the real one."]}, "run_times": {"this_property": ["r²SCAN+rVV10 finite-difference Γ-point phonons with their ground state (10 atoms, 144 k-points): 2.1 min on 16 vCPUs (AMD EPYC).", "r²SCAN DFPT permittivity and Born charges with their ground state (10 atoms, 144 k-points, 864-point k-mesh for the density and further k-points of its own for the field's response): 1.8 min on 16 vCPUs (AMD EPYC).", "Together these used 62 vCPU-minutes."]}}